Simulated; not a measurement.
{"formula": "K2CrO4", "space_group": "Pnma", "property": "relaxed structure and ground state", "method": {"name": "r²SCANh", "program": "dft", "in_general": "The crystal is relaxed with density functional theory in a plane-wave PAW code, using r²SCANh, a hybrid of r²SCAN with a tenth of exact exchange, with spin. DFT starts from a learned potential's guess (PET-MAD or PET-OMat) where that lies near the starting structure, and from the starting structure too where the guess goes far. A few collinear magnetic orders are tried wherever a moment survives, and the relaxation keeps the starting symmetry unless such an order lowers it. All this is at 0 K, for perfectly ordered crystals, without zero-point energy, spin–orbit coupling, a Hubbard U or long-range dispersion forces. Here r²SCAN relaxes each crystal first and searches its magnetic orders. r²SCANh then relaxes it again on a coarser k-mesh, and its energy is corrected to the usual mesh by the change that r²SCAN shows between the two. That leaves an error of about 2 meV per atom in an insulator, and up to 20 in a metal. Where both functionals give a crystal no moments and a gap of over 0.15 eV, and r²SCAN shows that the coarser mesh displaces its structure, that is corrected in the same way."}, "structure": {"cell": {"a": 7.619, "b": 5.847, "c": 10.333}, "sites": [["K", "4c", 0.0124, 0.25, 0.1983], ["K", "4c", 0.3359, 0.25, 0.9156], ["Cr", "4c", 0.2714, 0.25, 0.5782], ["O", "4c", 0.2002, 0.25, 0.4287], ["O", "4c", 0.4848, 0.25, 0.581], ["O", "8d", 0.1966, 0.0223, 0.6509]], "relaxed_in": "r²SCANh", "starting_structure": "a measured one from the Crystallography Open Database", "before_relaxation": {"space_group": "Pnma", "cell": {"a": 7.663, "b": 5.922, "c": 10.388}, "sites": [["K", "4c", 0.0111, 0.25, 0.1998], ["K", "4c", 0.3346, 0.25, 0.9145], ["Cr", "4c", 0.271, 0.25, 0.5794], ["O", "4c", 0.1976, 0.25, 0.43], ["O", "4c", 0.4845, 0.25, 0.58], ["O", "8d", 0.1978, 0.0233, 0.6529]]}}, "values": {"volume_Å3_per_atom": 16.44, "density_g_per_cm3": 2.8, "formation_energy_eV_per_atom": -2.051, "band_gap_eV": 4.28, "least_direct_gap_eV": 4.28, "magnetic_order": "none"}, "measured": ["Measured at an unlisted temperature: a = 7.663 Å, b = 5.922 Å and c = 10.388 Å (McGinnety, Acta Crystallographica B, 1972; COD 9007570). The relaxed volume is 2.4% smaller. In the measured cell, the relaxed fractional coordinates put every atom within 0.03 Å of its measured place."], "notes_on_the_results": {"notes": ["Relaxed K₂CrO₄: space group Pnma, 28 atoms in the primitive cell, 16.44 Å³ per atom, 2.80 g/cm³", "Neighbours: K1 has 9 O at 2.72 to 3.16 Å. K2 has 10 O at 2.68 to 3.22 Å [1 more O at 3.64 Å]. Cr has 4 O (3 at 1.63 and 1 at 1.64 Å) [CrO₄ tetrahedron]. O1 has 1 Cr at 1.64 Å and 5 K at 2.72 to 3.21 Å. O2 has 1 Cr at 1.63 Å and 4 K (1 at 2.68, 1 at 2.89 and 2 at 3.16 Å). O3 has 1 Cr at 1.63 Å and 5 K at 2.74 to 3.22 Å. The shortest K–Cr distance is 3.32 Å and K–K 3.82 Å.", "Formation energy: −2.051 eV per atom, from bcc K (space group Im-3m), antiferromagnetic bcc Cr (space group Im-3m) and O₂ molecules.", "Magnetism: no moments. No lower state with moments came from a search in r²SCAN, or from a start with high spins in r²SCANh.", "r²SCAN had relaxed the crystal to 16.52 Å³ per atom.", "Band gap (r²SCANh): 4.28 eV, direct, at Γ. On this structure r²SCAN's gap is 3.42 eV, and direct."]}, "run_times": {"this_calculation": ["The learned potential PET-OMat, first guess at the structure, which DFT may not use (28 atoms): 11 s on 4 vCPUs (AMD EPYC).", "r²SCAN single point, 3 runs (28 atoms): from 8 s (8 k-points) to 53 s (24 k-points, spin-polarised) on 4 vCPUs, summing to 76 s.", "r²SCAN single point (28 atoms, 90 k-points): 18 s on 16 vCPUs (AMD EPYC).", "r²SCAN relaxation (28 atoms, 24 k-points, 7 steps): 54 s on 16 vCPUs (AMD EPYC).", "r²SCANh single point, 3 runs (28 atoms, 8 k-points): from 3.3 min to 4.6 min (both of those: spin-polarised) on 16 vCPUs, summing to 11 min.", "PBEsol+U single point (28 atoms, 8 k-points, spin-polarised): 16 s on 4 vCPUs (Intel Xeon).", "r²SCANh relaxation (28 atoms, 8 k-points, 6 steps): 7.3 min on 16 vCPUs (AMD EPYC).", "r²SCAN single point with band energies, 2 runs (28 atoms, 24 k-points): 10 s (bands at 15 k-points) and 18 s (bands at 57 k-points) on 16 vCPUs.", "r²SCANh single point with band energies (28 atoms, 18 k-points, bands at 1 k-point): 2.5 min on 16 vCPUs (AMD EPYC).", "Together these used 6.2 vCPU-hours."]}}